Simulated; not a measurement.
{"series": "Ions by the loss of Cp from MCpH3, in the gas", "what_changes": "the central atom, M", "about": "These values are gathered from the members' own records, and the series may have further members that aren't given here. A pair of members is compared in the methods that have both. The methods disagree on it if two put it in opposite orders, each by more than any stated margin, and it's otherwise too close to tell if one is within that margin. Signs are counted likewise. A percentage is null where the mean size is within the margin. Agreement between methods doesn't show that they're right.", "quantities": [{"quantity": "the threshold at 0 K of dissociative attachment, with the electron on what is lost, in eV", "methods_and_checks": ["A threshold is the least energy that an electron has to bring for the parts at rest, with no barrier or resonance calculated, and a negative one means that the step gives out energy. Single points in PySCF, in a triple-zeta basis with diffuse functions (quadruple zeta for CCSD(T)), on ωB97X-D3(BJ) structures, with a shared spin–orbit shift and, unless the value is vertical, zero-point energy. A member may never have been made. Each ion has the lowest form that any start reached. Other isomers weren't searched for, and may lie lower. Thresholds of attachment aren't checked against measurements."], "members": [{"member": "e⁻ + TiCpH3 → TiH3 + Cp⁻", "note": "ωB97M-V is 0.44 eV from CCSD(T) for this value, so the main value is unsure.", "ωB97M-V": 2.02, "PBE0-D3(BJ)": 2.14, "r²SCAN-D4": 2.29, "B2GP-PLYP-D3(BJ)": 2.32, "CCSD(T)": 2.46}, {"member": "e⁻ + ZrCpH3 → ZrH3 + Cp⁻", "ωB97M-V": 2.9, "PBE0-D3(BJ)": 2.89, "r²SCAN-D4": 2.82, "B2GP-PLYP-D3(BJ)": 3.02, "CCSD(T)": 3.01}, {"member": "e⁻ + HfCpH3 → HfH3 + Cp⁻", "ωB97M-V": 3.21, "PBE0-D3(BJ)": 3.14, "r²SCAN-D4": 3.09, "B2GP-PLYP-D3(BJ)": 3.28, "CCSD(T)": 3.21}, {"member": "e⁻ + SiCpH3 → SiH3 + Cp⁻", "ωB97M-V": 1.22, "PBE0-D3(BJ)": 1.13, "r²SCAN-D4": 1.02, "B2GP-PLYP-D3(BJ)": 1.16, "CCSD(T)": 1.2}], "agreement": {"margin": 0.05, "all methods": {"on_each_member's_sign": {"agree": 4, "disagree": 0}, "on_each_pair's_order": {"agree": 6, "disagree": 0}}, "PBE0-D3(BJ) against ωB97M-V": {"on_each_member's_sign": {"agree": 4, "disagree": 0}, "on_each_pair's_order": {"agree": 6, "disagree": 0}, "mean_difference": -0.0125, "mean_absolute_difference_as_percent_of_the_mean_size": 3.1, "mean_absolute_difference_in_changes_between_members_as_percent_of_their_mean_size": 10.1}, "r²SCAN-D4 against ωB97M-V": {"on_each_member's_sign": {"agree": 4, "disagree": 0}, "on_each_pair's_order": {"agree": 6, "disagree": 0}, "mean_difference": -0.0325, "mean_absolute_difference_as_percent_of_the_mean_size": 7.2, "mean_absolute_difference_in_changes_between_members_as_percent_of_their_mean_size": 21.2}, "B2GP-PLYP-D3(BJ) against ωB97M-V": {"on_each_member's_sign": {"agree": 4, "disagree": 0}, "on_each_pair's_order": {"agree": 6, "disagree": 0}, "mean_difference": 0.107, "mean_absolute_difference_as_percent_of_the_mean_size": 5.9, "mean_absolute_difference_in_changes_between_members_as_percent_of_their_mean_size": 16.5}, "CCSD(T) against ωB97M-V": {"on_each_member's_sign": {"agree": 4, "disagree": 0}, "on_each_pair's_order": {"agree": 6, "disagree": 0}, "mean_difference": 0.132, "mean_absolute_difference_as_percent_of_the_mean_size": 6.1, "mean_absolute_difference_in_changes_between_members_as_percent_of_their_mean_size": 21.8}}}, {"quantity": "the threshold at 0 K of dissociative ionisation, in eV", "methods_and_checks": ["A threshold is the least energy that an electron has to bring for the parts at rest, with no barrier or resonance calculated, and a negative one means that the step gives out energy. Single points in PySCF, in a triple-zeta basis with diffuse functions (quadruple zeta for CCSD(T)), on ωB97X-D3(BJ) structures, with a shared spin–orbit shift and, unless the value is vertical, zero-point energy. A member may never have been made. Each ion has the lowest form that any start reached. Other isomers weren't searched for, and may lie lower. The check that follows covers only the members that are marked as within it. On 16 measured thresholds of dissociative ionisation (of halomethanes, three hydrides and three carbonyls), ωB97M-V is off by a mean of 0.25 eV (2.1%), which passes the limit of 3% that was set beforehand, as do its trends."], "members": [{"member": "e⁻ + TiCpH3 → TiH3⁺ (rearranged) + Cp + 2 e⁻", "note": "TiH3⁺ has 1 new H–H contact at a bonding distance (0.77 Å). So this value isn't comparable with an intact ion's. ωB97M-V is 0.64 eV from CCSD(T) for this value, so the main value is unsure. CCSD(T) is unsure, since its triples move it by 0.76 eV for this value.", "ωB97M-V": 10.87, "PBE0-D3(BJ)": 10.91, "r²SCAN-D4": 11.18, "B2GP-PLYP-D3(BJ)": 11.17, "CCSD(T)": 11.51}, {"member": "e⁻ + ZrCpH3 → ZrH3⁺ + Cp + 2 e⁻", "ωB97M-V": 12.09, "PBE0-D3(BJ)": 12.08, "r²SCAN-D4": 12.02, "B2GP-PLYP-D3(BJ)": 12.29, "CCSD(T)": 12.24}, {"member": "e⁻ + HfCpH3 → HfH3⁺ + Cp + 2 e⁻", "ωB97M-V": 12.3, "PBE0-D3(BJ)": 12.22, "r²SCAN-D4": 12.23, "B2GP-PLYP-D3(BJ)": 12.43, "CCSD(T)": 12.34}, {"member": "e⁻ + SiCpH3 → SiH3⁺ + Cp + 2 e⁻", "ωB97M-V": 10.98, "PBE0-D3(BJ)": 11.08, "r²SCAN-D4": 11.05, "B2GP-PLYP-D3(BJ)": 11.01, "CCSD(T)": 11.11}], "agreement": {"margin": 0.05, "all methods": {"on_each_member's_sign": {"agree": 4, "disagree": 0}, "on_each_pair's_order": {"agree": 5, "disagree": 1}}, "PBE0-D3(BJ) against ωB97M-V": {"on_each_member's_sign": {"agree": 4, "disagree": 0}, "on_each_pair's_order": {"agree": 6, "disagree": 0}, "mean_difference": 0.0125, "mean_absolute_difference_as_percent_of_the_mean_size": 0.5, "mean_absolute_difference_in_changes_between_members_as_percent_of_their_mean_size": 10.9}, "r²SCAN-D4 against ωB97M-V": {"on_each_member's_sign": {"agree": 4, "disagree": 0}, "on_each_pair's_order": {"agree": 5, "disagree": 1}, "mean_difference": 0.06, "mean_absolute_difference_as_percent_of_the_mean_size": 1.1, "mean_absolute_difference_in_changes_between_members_as_percent_of_their_mean_size": 23.7}, "B2GP-PLYP-D3(BJ) against ωB97M-V": {"on_each_member's_sign": {"agree": 4, "disagree": 0}, "on_each_pair's_order": {"agree": 5, "disagree": 1}, "mean_difference": 0.165, "mean_absolute_difference_as_percent_of_the_mean_size": 1.4, "mean_absolute_difference_in_changes_between_members_as_percent_of_their_mean_size": 16.3}, "CCSD(T) against ωB97M-V": {"on_each_member's_sign": {"agree": 4, "disagree": 0}, "on_each_pair's_order": {"agree": 5, "disagree": 1}, "mean_difference": 0.24, "mean_absolute_difference_as_percent_of_the_mean_size": 2.1, "mean_absolute_difference_in_changes_between_members_as_percent_of_their_mean_size": 33.7}}}, {"quantity": "the threshold at 0 K of dissociative attachment, with the electron on what remains, in eV", "methods_and_checks": ["A threshold is the least energy that an electron has to bring for the parts at rest, with no barrier or resonance calculated, and a negative one means that the step gives out energy. Single points in PySCF, in a triple-zeta basis with diffuse functions (quadruple zeta for CCSD(T)), on ωB97X-D3(BJ) structures, with a shared spin–orbit shift and, unless the value is vertical, zero-point energy. A member may never have been made. Each ion has the lowest form that any start reached. Other isomers weren't searched for, and may lie lower. Thresholds of attachment aren't checked against measurements."], "members": [{"member": "e⁻ + TiCpH3 → TiH3⁻ + Cp", "note": "ωB97M-V is 0.57 eV from CCSD(T) for this value, so the main value is unsure. CCSD(T) is unsure, since its triples move it by 0.65 eV for this value.", "ωB97M-V": 2.59, "PBE0-D3(BJ)": 2.69, "r²SCAN-D4": 2.84, "B2GP-PLYP-D3(BJ)": 3.07, "CCSD(T)": 3.16}, {"member": "e⁻ + ZrCpH3 → ZrH3⁻ + Cp", "note": "The singlet of ZrH3⁻ lies too close to its triplet to be sure of its spin.", "ωB97M-V": 3.96, "PBE0-D3(BJ)": 3.84, "r²SCAN-D4": 3.68, "B2GP-PLYP-D3(BJ)": 4.23, "CCSD(T)": 4.11}, {"member": "e⁻ + HfCpH3 → HfH3⁻ + Cp", "note": "The triplet of HfH3⁻ lies too close to its singlet to be sure of its spin. In the reference determinant of CCSD(T), HfH3⁻ is a mixture of spins (⟨S²⟩ is 0.38, against 0.00 for a pure singlet), which makes CCSD(T) less sure.", "ωB97M-V": 4.55, "PBE0-D3(BJ)": 4.36, "r²SCAN-D4": 4.17, "B2GP-PLYP-D3(BJ)": 4.63, "CCSD(T)": 4.39}, {"member": "e⁻ + SiCpH3 → SiH3⁻ + Cp", "ωB97M-V": 1.56, "PBE0-D3(BJ)": 1.55, "r²SCAN-D4": 1.44, "B2GP-PLYP-D3(BJ)": 1.75, "CCSD(T)": 1.64}], "agreement": {"margin": 0.05, "all methods": {"on_each_member's_sign": {"agree": 4, "disagree": 0}, "on_each_pair's_order": {"agree": 6, "disagree": 0}}, "PBE0-D3(BJ) against ωB97M-V": {"on_each_member's_sign": {"agree": 4, "disagree": 0}, "on_each_pair's_order": {"agree": 6, "disagree": 0}, "mean_difference": -0.055, "mean_absolute_difference_as_percent_of_the_mean_size": 3.3, "mean_absolute_difference_in_changes_between_members_as_percent_of_their_mean_size": 9.5}, "r²SCAN-D4 against ωB97M-V": {"on_each_member's_sign": {"agree": 4, "disagree": 0}, "on_each_pair's_order": {"agree": 6, "disagree": 0}, "mean_difference": -0.132, "mean_absolute_difference_as_percent_of_the_mean_size": 8.1, "mean_absolute_difference_in_changes_between_members_as_percent_of_their_mean_size": 19.8}, "B2GP-PLYP-D3(BJ) against ωB97M-V": {"on_each_member's_sign": {"agree": 4, "disagree": 0}, "on_each_pair's_order": {"agree": 6, "disagree": 0}, "mean_difference": 0.255, "mean_absolute_difference_as_percent_of_the_mean_size": 8.1, "mean_absolute_difference_in_changes_between_members_as_percent_of_their_mean_size": 12.4}, "CCSD(T) against ωB97M-V": {"on_each_member's_sign": {"agree": 4, "disagree": 0}, "on_each_pair's_order": {"agree": 6, "disagree": 0}, "mean_difference": 0.16, "mean_absolute_difference_as_percent_of_the_mean_size": 7.6, "mean_absolute_difference_in_changes_between_members_as_percent_of_their_mean_size": 21.9}}}]}